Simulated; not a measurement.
{"reaction": "ScCl3(PH3) → ScCl3 + PH3", "what": "Loss of PH3 from trichloro(phosphine)scandium as a neutral molecule, in the gas", "ligands": {"PH3": "phosphine"}, "about": "Each species is calculated as one uncharged molecule in vacuum, in its lowest form found, whatever its form in a real solid, liquid or vapour. Molecules are chosen to fill series, and some have never been made.", "series": ["Loss of PH3 from MCl3(PH3) as a neutral molecule, in the gas", "Loss of L from ScCl3L as a neutral molecule, in the gas"], "method": {"program": "The DFT code, in Gaussian basis sets, with all electrons and scalar relativity (X2C).", "structures": "Shapes, conformers and spins were searched with the learned potential OrbMol-v2. The lowest few of each spin were then relaxed in PBE0-D3(BJ), which also gave the harmonic vibrations. That used x2c-TZVPPall on C and H, and the energies' basis on other atoms.", "energies": "Single points on those structures, each with a search for lower electronic states, in x2c-TZVPPall (quadruple zeta from K on) with added diffuse functions, and with no counterpoise correction. Open shells are unrestricted, and so is a singlet where that lowers it. Each species has the spin that is lowest in ωB97M-V, which is the main method. ωB97M(2) is a double hybrid.", "CCSD(T)": "On restricted Hartree–Fock orbitals, in x2c-TZVPPall, plus MP2's change on going to x2c-QZVPPall with added diffuse functions. Hf to Hg instead have cc-pwCVTZ-PP and cc-pwCVQZ-PP, with core potentials. The valence is correlated, with any shells just under it, and the rest is frozen. It isn't extrapolated to a complete basis.", "thermal_terms": "An ideal gas at 1 bar, of rigid rotors with PBE0-D3(BJ)'s unscaled harmonic vibrations. The entropy of modes under about 100 cm⁻¹ is damped by Grimme's formula. Only one conformer counts, so entropies and free energies of floppy molecules are rough. All the methods share these terms, and the spin–orbit shift.", "charges_and_bond_orders": "Intrinsic charges and spin populations come from the DFT code's own form of intrinsic atomic orbitals, and bond orders are Wiberg–Mayer indices in similar orbitals.", "spin_orbit_coupling": "Only degenerate radicals' first-order lowering is counted, from their PBE0 orbitals, or for a free atom from the DFT code's built-in PBE atom."}, "check_against_measurements": "This reaction counts as unchecked, as the check had too few cases like it. On 25 measured binding enthalpies of neutral ligands (mostly CO on transition metals, and amines and ethers on group 13), ωB97M-V is off by a mean of 13 kJ/mol (12%), and misses the marks that were set beforehand.", "check_of_the_search": "Of 139 random reactions that were searched again, with 2.5 times the effort and other random starts, 0 of 263 species and 2 of 32 saddles came out over 4 kJ/mol lower. The largest fall in a barrier was 41 kJ/mol (13%). The reaction enthalpies moved by a mean of 0.1 kJ/mol (0.04%). That leaves out 1 whose repeat hadn't ended.", "products_less_reactants": {"enthalpy_at_298_K_kJ_per_mol": {"ωB97M-V": 85.1, "PBE0-D3(BJ)": 92.1, "r²SCAN-D4": 88.9, "ωB97M(2)": 91.4, "CCSD(T)": 93.1}, "agreement": "The 5 values agree on its sign. They span 8 kJ/mol, or 9% of ωB97M-V's.", "its_parts_kJ_per_mol": {"ωB97M-V electronic energy": 92.5, "spin–orbit shift": 0.0, "PBE0-D3(BJ) zero-point energy": -7.6, "heating to 298 K": 0.3}, "PBE0-D3(BJ)_entropy_at_298_K_J_per_mol_K": 134, "ωB97M-V_Gibbs_energy_at_1_bar_kJ_per_mol": {"298 K": 45, "500 K": 16, "700 K": -12}, "D3(BJ)_dispersion's_part_of_PBE0's_value_kJ_per_mol": 11.7}, "the_broken_bond_in_PBE0-D3(BJ)": {"ligand": "PH3", "distances_Å": {"Sc–P": 2.719}, "bond_order": 0.47, "relaxed_force_constant_N_per_m": 64, "ligand's_intrinsic_charge_e": 0.23, "ligand's_Bader_charge_e": 0.11, "electronic_energy_to_part_the_unrelaxed_fragments_kJ_per_mol": 108, "their_relaxation_afterwards_kJ_per_mol": {"the rest": -2, "the ligand": -7}}, "ceilings_on_the_rate": {"method": "A rough ceiling, as no path was searched: the equilibrium constant, times the rate at which the two products would rejoin if every collision of hard spheres 5 Å across did so, and at most kT/h. A barrier to rejoining, a change of spin or the need to line up makes the real rate lower, perhaps by powers of ten. It's the forward rate alone, in the high-pressure limit, so a small molecule at a reactor's pressure can be far slower, and a surface far faster. The rates aren't checked against measurements, and an error of 10 kJ/mol changes one 8-fold at 300 °C. The methods share their entropies, whose error can be tenfold too, and isn't in the spread.", "200 °C": {"log10_of_the_rate_per_s": {"ωB97M-V": 7.6, "PBE0-D3(BJ)": 6.9, "r²SCAN-D4": 7.2, "ωB97M(2)": 6.9, "CCSD(T)": 6.7}, "spread_across_methods_in_powers_of_ten": 0.9, "in_ωB97M-V": {"set_by": "the products' parting", "ΔH_kJ_per_mol": 83, "log10_of_the_prefactor_of_exp(−ΔH/RT)_per_s": 16.7}}, "300 °C": {"log10_of_the_rate_per_s": {"ωB97M-V": 9.3, "PBE0-D3(BJ)": 8.6, "r²SCAN-D4": 8.9, "ωB97M(2)": 8.7, "CCSD(T)": 8.5}, "spread_across_methods_in_powers_of_ten": 0.7, "in_ωB97M-V": {"set_by": "the products' parting", "ΔH_kJ_per_mol": 81, "log10_of_the_prefactor_of_exp(−ΔH/RT)_per_s": 16.7}}, "400 °C": {"log10_of_the_rate_per_s": {"ωB97M-V": 10.4, "PBE0-D3(BJ)": 9.9, "r²SCAN-D4": 10.1, "ωB97M(2)": 9.9, "CCSD(T)": 9.8}, "spread_across_methods_in_powers_of_ten": 0.6, "in_ωB97M-V": {"set_by": "the products' parting", "ΔH_kJ_per_mol": 80, "log10_of_the_prefactor_of_exp(−ΔH/RT)_per_s": 16.6}}}, "species": [{"species": "ScCl3(PH3)", "name": "trichloro(phosphine)scandium", "formula": "H3Cl3PSc", "spin": "singlet", "starts_relaxed": {"by the learned potential": 32, "by DFT, until clearly higher": 4}, "in_PBE0-D3(BJ)": {"bonds_to_the_centre": [{"ligand": "Cl", "count": 3, "distances_Å": {"Sc–Cl": 2.291}, "bond_order": 0.89, "relaxed_force_constant_N_per_m": 198, "ligand's_intrinsic_charge_e": -0.47}, {"ligand": "PH3", "count": 1, "distances_Å": {"Sc–P": 2.719}, "bond_order": 0.47, "relaxed_force_constant_N_per_m": 64, "ligand's_intrinsic_charge_e": 0.23}], "angles_degrees": {"Cl–Sc–Cl": [119], "Cl–Sc–P": [95]}, "centre's_charge_e": {"intrinsic": 1.17, "Bader": 1.96}, "dipole_moment_D": 4.52, "highest_filled_level_eV": -8.75, "orbital_gap_eV": 6.68, "zero_point_energy_kJ_per_mol": 79.9, "entropy_at_298_K_J_per_mol_K": 406, "strongest_harmonic_infrared_bands_[cm⁻¹,km/mol]": [[260, 25], [339, 11], [461, 308], [978, 54], [1114, 11]], "atoms_Å": "Sc 0.000 0.000 0.000; Cl 1.687 -1.367 -0.730; Cl -1.229 1.179 -1.533; Cl -0.809 -0.257 2.128; P 1.640 2.076 0.627; H 2.630 1.873 1.606; H 2.437 2.628 -0.393; H 1.062 3.257 1.129"}}, {"species": "ScCl3", "name": "scandium trichloride", "formula": "Cl3Sc", "spin": "singlet", "starts_relaxed": {"by the learned potential": 16, "by DFT, until clearly higher": 3}, "in_PBE0-D3(BJ)": {"bonds_to_the_centre": [{"ligand": "Cl", "count": 3, "distances_Å": {"Sc–Cl": 2.269}, "bond_order": 0.94, "relaxed_force_constant_N_per_m": 221, "ligand's_intrinsic_charge_e": -0.44}], "angles_degrees": {"Cl–Sc–Cl": [120]}, "centre's_charge_e": {"intrinsic": 1.32, "Bader": 2.01}, "dipole_moment_D": 0.01, "highest_filled_level_eV": -9.26, "orbital_gap_eV": 6.06, "zero_point_energy_kJ_per_mol": 9.4, "entropy_at_298_K_J_per_mol_K": 330, "strongest_harmonic_infrared_bands_[cm⁻¹,km/mol]": [[481, 384]], "atoms_Å": "Sc 0.000 0.000 0.000; Cl -1.474 -0.930 -1.454; Cl -0.661 0.530 2.105; Cl 2.135 0.407 -0.653"}}, {"species": "PH3", "name": "phosphine", "formula": "H3P", "smiles": "P", "spin": "singlet"}], "run_times": ["search over shapes, conformers and spins, with the learned potential OrbMol-v2, 3 runs (4 to 8 atoms): 8 to 36 s each on 4 vCPUs (AMD EPYC).", "PBE0-D3(BJ) relaxations and vibrations, in the DFT code, 3 runs (4 to 8 atoms): 8 to 451 s each on 4 vCPUs (AMD EPYC).", "single points in four functionals, with PBE0's charges and bond orders, in the DFT code, 3 runs (4 to 8 atoms): 8 to 107 s each on 4 vCPUs (AMD EPYC).", "CCSD(T) in a triple-zeta basis, and MP2 in a quadruple-zeta one, in the DFT code (8 atoms): 43 s on 16 vCPUs (AMD EPYC).", "CCSD(T) in a triple-zeta basis, and MP2 in a quadruple-zeta one, in the DFT code (4 atoms): 23 s on 8 vCPUs (AMD EPYC).", "CCSD(T) in a triple-zeta basis, and MP2 in a quadruple-zeta one, in the DFT code (4 atoms): 4 s on 4 vCPUs (AMD EPYC).", "PBE0-D3(BJ) single points of the two unrelaxed fragments, in the DFT code (4 atoms): 9 s on 4 vCPUs (AMD EPYC)."]}